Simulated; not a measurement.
{"material": "amorphous Al₂Zn₂O₅ on 4H-SiC", "family": "amorphous insulators on GaN and silicon carbide", "design": {"channel": "4H-SiC", "host": "Al", "guest": "Zn", "share": 0.5, "nitrogen": 0}, "what": "one periodic stack of amorphous Al₂Zn₂O₅ and 4H-SiC(0001), with two interfaces", "formula": "Al28Zn28C120H24O82Si120", "method": "Quenched from the melt with the learned potential PET-MAD, and partly relaxed in r²SCAN with the channel's inner planes held. The barriers use this stack's line-up, HSE06 edges for the channel, and dielectric-dependent PBE0 edges for the vibrating glass. The channel is two mirrored halves, whose backs are capped with hydrogen and face each other across a gap.", "check_against_measurements": {"summary": "Barriers for holes were compared with 18 photoemission values from three groups, mostly of simple oxides on GaN. A change of insulator within one group's values was 0.63 eV off, against 1.03 eV for predicting no change, but among the metal oxides alone it was hardly better than predicting no change. Barriers for electrons failed the same check (1.6 eV off, no better than no change), and oxynitrides, the interface's own dipole and the other properties are unchecked.", "properties": {"barrier for holes": {"bar": "missed, with an error in a change of 0.63 eV, where 0.5 was allowed and predicting no change gives 1.03", "least_change_taken_as_resolved": "0.65 eV"}}, "failed": {"barrier for electrons": "an error in a change of 1.63 eV, against a bar of 0.50 and 1.60 for predicting no change"}}, "known_limit": "Against 12 measured cases on GaN and SiC, ten of this method's conduction edges were within about 0.8 eV, as often high as low. MgO's was about 3 eV too low, and that of an oxide of Al and Ti 1.5 eV too high. So a change in the barrier for electrons between insulators was no better than predicting none.", "caveats": ["By our own rule, a cell is partly crystallised if its cations' strongest Bragg peak is over half a perfect crystal's. Glassy ones have 0.15 to 0.4 of it, and some lie between.", "The hybrid's gaps of these glasses can miss those of real films by about 2 eV either way. Silica's is 9.9 eV against a measured 8.9 (Afanas'ev and Stesmans, 2000), and MgO's barriers on GaN are 2.3 eV for holes and 0.1 for electrons, against a measured 1.2 and 2.8 (Supardan and colleagues, 2019)."], "against_photoemission": "This very pair wasn't compared. In the check's Al₂O₃ on 4H-SiC, the insulator's conduction edge over the channel's valence edge is 0.82 eV below one group's measured value, and the barrier for holes is 0.71 eV above one group's measured value. In the check's Al₂Hf₂O₇ on 4H-SiC, the insulator's conduction edge over the channel's valence edge is 0.24 eV below one group's measured value, and the barrier for holes is 1.01 eV above one group's measured value. This design may miss by another amount.", "quench_ps": 14.1, "partly_crystallised": false, "strongest_bragg_peak_of_the_cations": 0.241, "barriers_ev": {"electrons": -0.557, "holes": 2.718}, "r2scan_gap_at_one_k_point_ev": 1.815, "largest_force_left_ev_angstrom": 0.057, "structure_from_learned_potential": {"lattice_angstrom": [[9.228, 5.328, 0.0], [-9.228, 5.328, 0.0], [0.0, 0.0, 47.772]], "sites_fractional": [["Si", 0.0018, 0.5042, 0.5753], ["Si", 0.1664, 0.8392, 0.5744], ["Si", 0.0017, 0.0048, 0.572], ["Si", 0.1698, 0.3384, 0.5725], ["Si", 0.3352, 0.6708, 0.5742], ["Si", 0.3334, 0.1669, 0.5754], ["Si", 0.4986, 0.5067, 0.5741], ["Si", 0.6717, 0.8396, 0.5748], ["Si", 0.5024, 0.0044, 0.5755], ["Si", 0.6666, 0.3379, 0.573], ["Si", 0.837, 0.6726, 0.5724], ["Si", 0.8385, 0.1707, 0.5727], ["C", 0.1676, 0.6711, 0.5618], ["C", 0.3355, 0.0027, 0.5611], ["C", 0.1693, 0.1701, 0.5603], ["C", 0.3344, 0.505, 0.5602], ["C", 0.503, 0.8375, 0.5615], ["C", 0.4986, 0.3372, 0.5615], ["C", 0.6679, 0.6704, 0.5608], ["C", 0.8355, 0.0041, 0.5598], ["C", 0.6695, 0.1706, 0.5613], ["C", 0.8356, 0.504, 0.5606], ["C", 0.0014, 0.8383, 0.5597], ["C", 0.0024, 0.3388, 0.5602], ["Si", 0.1668, 0.6674, 0.5216], ["Si", 0.3337, 0.0003, 0.5216], ["Si", 0.1674, 0.167, 0.5209], ["Si", 0.3336, 0.501, 0.5209], ["Si", 0.5004, 0.8341, 0.5216], ["Si", 0.4993, 0.3339, 0.5215], ["Si", 0.6665, 0.6672, 0.5212], ["Si", 0.8334, 0.0005, 0.5206], ["Si", 0.6668, 0.167, 0.5213], ["Si", 0.8339, 0.5006, 0.5211], ["Si", 0.0004, 0.8343, 0.5205], ["Si", 0.0002, 0.3346, 0.5209], ["C", 0.1667, 0.5, 0.5079], ["C", 0.3333, 0.8333, 0.5079], ["C", 0.1667, 1.0, 0.5079], ["C", 0.3333, 0.3333, 0.5079], ["C", 0.5, 0.6667, 0.5079], ["C", 0.5, 0.1667, 0.5079], ["C", 0.6667, 0.5, 0.5079], ["C", 0.8333, 0.8333, 0.5079], ["C", 0.6667, 1.0, 0.5079], ["C", 0.8333, 0.3333, 0.5079], ["C", 0.0, 0.6667, 0.5079], ["C", 0.0, 0.1667, 0.5079], ["Si", 0.1667, 0.5, 0.4682], ["Si", 0.3333, 0.8333, 0.4682], ["Si", 0.1667, 1.0, 0.4682], ["Si", 0.3333, 0.3333, 0.4682], ["Si", 0.5, 0.6667, 0.4682], ["Si", 0.5, 0.1667, 0.4682], ["Si", 0.6667, 0.5, 0.4682], ["Si", 0.8333, 0.8333, 0.4682], ["Si", 0.6667, 1.0, 0.4682], ["Si", 0.8333, 0.3333, 0.4682], ["Si", 0.0, 0.6667, 0.4682], ["Si", 0.0, 0.1667, 0.4682], ["C", 0.1667, 0.6667, 0.455], ["C", 0.3333, 0.0, 0.455], ["C", 0.1667, 0.1667, 0.455], ["C", 0.3333, 0.5, 0.455], ["C", 0.5, 0.8333, 0.455], ["C", 0.5, 0.3333, 0.455], ["C", 0.6667, 0.6667, 0.455], ["C", 0.8333, 0.0, 0.455], ["C", 0.6667, 0.1667, 0.455], ["C", 0.8333, 0.5, 0.455], ["C", 0.0, 0.8333, 0.455], ["C", 0.0, 0.3333, 0.455], ["Si", 0.1667, 0.6667, 0.4155], ["Si", 0.3333, 0.0, 0.4155], ["Si", 0.1667, 0.1667, 0.4155], ["Si", 0.3333, 0.5, 0.4155], ["Si", 0.5, 0.8333, 0.4155], ["Si", 0.5, 0.3333, 0.4155], ["Si", 0.6667, 0.6667, 0.4155], ["Si", 0.8333, 0.0, 0.4155], ["Si", 0.6667, 0.1667, 0.4155], ["Si", 0.8333, 0.5, 0.4155], ["Si", 0.0, 0.8333, 0.4155], ["Si", 0.0, 0.3333, 0.4155], ["C", 1.0, 0.5, 0.4025], ["C", 0.1667, 0.8333, 0.4025], ["C", 0.0, 0.0, 0.4025], ["C", 0.1667, 0.3333, 0.4025], ["C", 0.3333, 0.6667, 0.4025], ["C", 0.3333, 0.1667, 0.4025], ["C", 0.5, 0.5, 0.4025], ["C", 0.6667, 0.8333, 0.4025], ["C", 0.5, 1.0, 0.4025], ["C", 0.6667, 0.3333, 0.4025], ["C", 0.8333, 0.6667, 0.4025], ["C", 0.8333, 0.1667, 0.4025], ["Si", 1.0, 0.5, 0.3628], ["Si", 0.1667, 0.8333, 0.3628], ["Si", 0.0, 0.0, 0.3628], ["Si", 0.1667, 0.3333, 0.3628], ["Si", 0.3333, 0.6667, 0.3628], ["Si", 0.3333, 0.1667, 0.3628], ["Si", 0.5, 0.5, 0.3628], ["Si", 0.6667, 0.8333, 0.3628], ["Si", 0.5, 1.0, 0.3628], ["Si", 0.6667, 0.3333, 0.3628], ["Si", 0.8333, 0.6667, 0.3628], ["Si", 0.8333, 0.1667, 0.3628], ["C", 0.1667, 0.6667, 0.3496], ["C", 0.3333, 0.0, 0.3496], ["C", 0.1667, 0.1667, 0.3496], ["C", 0.3333, 0.5, 0.3496], ["C", 0.5, 0.8333, 0.3496], ["C", 0.5, 0.3333, 0.3496], ["C", 0.6667, 0.6667, 0.3496], ["C", 0.8333, 0.0, 0.3496], ["C", 0.6667, 0.1667, 0.3496], ["C", 0.8333, 0.5, 0.3496], ["C", 0.0, 0.8333, 0.3496], ["C", 0.0, 0.3333, 0.3496], ["H", 0.1667, 0.6667, 0.3272], ["H", 0.3333, 0.0, 0.3272], ["H", 0.1667, 0.1667, 0.3272], ["H", 0.3333, 0.5, 0.3272], ["H", 0.5, 0.8333, 0.3272], ["H", 0.5, 0.3333, 0.3272], ["H", 0.6667, 0.6667, 0.3272], ["H", 0.8333, 0.0, 0.3272], ["H", 0.6667, 0.1667, 0.3272], ["H", 0.8333, 0.5, 0.3272], ["H", 0.0, 0.8333, 0.3272], ["H", 0.0, 0.3333, 0.3272], ["Si", 0.0007, 0.5034, 0.0006], ["Si", 0.167, 0.8368, 0.9994], ["Si", 0.9946, 0.0003, 0.9986], ["Si", 0.1648, 0.335, 0.9989], ["Si", 0.3333, 0.6692, 0.0014], ["Si", 0.3325, 0.1674, 0.999], ["Si", 0.4974, 0.5006, 0.0009], ["Si", 0.6634, 0.8341, 0.0013], ["Si", 0.5016, 0.0032, 0.9997], ["Si", 0.6664, 0.3366, 0.9989], ["Si", 0.8318, 0.6732, 0.9989], ["Si", 0.8329, 0.1693, 0.0003], ["C", 0.1665, 0.6699, 0.0133], ["C", 0.3338, 0.002, 0.0128], ["C", 0.164, 0.1672, 0.0118], ["C", 0.3304, 0.4997, 0.0136], ["C", 0.4995, 0.8363, 0.0138], ["C", 0.4993, 0.3344, 0.0127], ["C", 0.6655, 0.6681, 0.0135], ["C", 0.8306, 0.0011, 0.0133], ["C", 0.6671, 0.1706, 0.0129], ["C", 0.8329, 0.505, 0.0122], ["C", 0.9994, 0.8365, 0.0124], ["C", 1.0, 0.3357, 0.0132], ["Si", 0.1666, 0.6673, 0.0527], ["Si", 0.3334, 0.0003, 0.0524], ["Si", 0.1661, 0.1666, 0.052], ["Si", 0.3324, 0.4993, 0.0528], ["Si", 0.5001, 0.8341, 0.053], ["Si", 0.4999, 0.3332, 0.0524], ["Si", 0.6668, 0.6669, 0.0529], ["Si", 0.833, 0.0002, 0.0527], ["Si", 0.6667, 0.1675, 0.0525], ["Si", 0.8331, 0.5011, 0.0522], ["Si", 0.9999, 0.834, 0.0522], ["Si", 0.0003, 0.3337, 0.0526], ["C", 0.1667, 0.5, 0.0658], ["C", 0.3333, 0.8333, 0.0658], ["C", 0.1667, 1.0, 0.0658], ["C", 0.3333, 0.3333, 0.0658], ["C", 0.5, 0.6667, 0.0658], ["C", 0.5, 0.1667, 0.0658], ["C", 0.6667, 0.5, 0.0658], ["C", 0.8333, 0.8333, 0.0658], ["C", 0.6667, 1.0, 0.0658], ["C", 0.8333, 0.3333, 0.0658], ["C", 0.0, 0.6667, 0.0658], ["C", 0.0, 0.1667, 0.0658], ["Si", 0.1667, 0.5, 0.1054], ["Si", 0.3333, 0.8333, 0.1054], ["Si", 0.1667, 1.0, 0.1054], ["Si", 0.3333, 0.3333, 0.1054], ["Si", 0.5, 0.6667, 0.1054], ["Si", 0.5, 0.1667, 0.1054], ["Si", 0.6667, 0.5, 0.1054], ["Si", 0.8333, 0.8333, 0.1054], ["Si", 0.6667, 1.0, 0.1054], ["Si", 0.8333, 0.3333, 0.1054], ["Si", 0.0, 0.6667, 0.1054], ["Si", 0.0, 0.1667, 0.1054], ["C", 0.1667, 0.6667, 0.1186], ["C", 0.3333, 0.0, 0.1186], ["C", 0.1667, 0.1667, 0.1186], ["C", 0.3333, 0.5, 0.1186], ["C", 0.5, 0.8333, 0.1186], ["C", 0.5, 0.3333, 0.1186], ["C", 0.6667, 0.6667, 0.1186], ["C", 0.8333, 0.0, 0.1186], ["C", 0.6667, 0.1667, 0.1186], ["C", 0.8333, 0.5, 0.1186], ["C", 0.0, 0.8333, 0.1186], ["C", 0.0, 0.3333, 0.1186], ["Si", 0.1667, 0.6667, 0.1581], ["Si", 0.3333, 0.0, 0.1581], ["Si", 0.1667, 0.1667, 0.1581], ["Si", 0.3333, 0.5, 0.1581], ["Si", 0.5, 0.8333, 0.1581], ["Si", 0.5, 0.3333, 0.1581], ["Si", 0.6667, 0.6667, 0.1581], ["Si", 0.8333, 0.0, 0.1581], ["Si", 0.6667, 0.1667, 0.1581], ["Si", 0.8333, 0.5, 0.1581], ["Si", 0.0, 0.8333, 0.1581], ["Si", 0.0, 0.3333, 0.1581], ["C", 1.0, 0.5, 0.1712], ["C", 0.1667, 0.8333, 0.1712], ["C", 0.0, 0.0, 0.1712], ["C", 0.1667, 0.3333, 0.1712], ["C", 0.3333, 0.6667, 0.1712], ["C", 0.3333, 0.1667, 0.1712], ["C", 0.5, 0.5, 0.1712], ["C", 0.6667, 0.8333, 0.1712], ["C", 0.5, 1.0, 0.1712], ["C", 0.6667, 0.3333, 0.1712], ["C", 0.8333, 0.6667, 0.1712], ["C", 0.8333, 0.1667, 0.1712], ["Si", 1.0, 0.5, 0.2108], ["Si", 0.1667, 0.8333, 0.2108], ["Si", 0.0, 0.0, 0.2108], ["Si", 0.1667, 0.3333, 0.2108], ["Si", 0.3333, 0.6667, 0.2108], ["Si", 0.3333, 0.1667, 0.2108], ["Si", 0.5, 0.5, 0.2108], ["Si", 0.6667, 0.8333, 0.2108], ["Si", 0.5, 1.0, 0.2108], ["Si", 0.6667, 0.3333, 0.2108], ["Si", 0.8333, 0.6667, 0.2108], ["Si", 0.8333, 0.1667, 0.2108], ["C", 0.1667, 0.6667, 0.224], ["C", 0.3333, 0.0, 0.224], ["C", 0.1667, 0.1667, 0.224], ["C", 0.3333, 0.5, 0.224], ["C", 0.5, 0.8333, 0.224], ["C", 0.5, 0.3333, 0.224], ["C", 0.6667, 0.6667, 0.224], ["C", 0.8333, 0.0, 0.224], ["C", 0.6667, 0.1667, 0.224], ["C", 0.8333, 0.5, 0.224], ["C", 0.0, 0.8333, 0.224], ["C", 0.0, 0.3333, 0.224], ["H", 0.1667, 0.6667, 0.2464], ["H", 0.3333, 0.0, 0.2464], ["H", 0.1667, 0.1667, 0.2464], ["H", 0.3333, 0.5, 0.2464], ["H", 0.5, 0.8333, 0.2464], ["H", 0.5, 0.3333, 0.2464], ["H", 0.6667, 0.6667, 0.2464], ["H", 0.8333, 0.0, 0.2464], ["H", 0.6667, 0.1667, 0.2464], ["H", 0.8333, 0.5, 0.2464], ["H", 0.0, 0.8333, 0.2464], ["H", 0.0, 0.3333, 0.2464], ["Zn", 0.9631, 0.7349, 0.7869], ["O", 0.1569, 0.3323, 0.964], ["O", 0.2407, 0.4629, 0.7699], ["Zn", 0.444, 0.0581, 0.8858], ["O", 0.1968, 0.3437, 0.708], ["O", 0.7999, 0.0105, 0.6645], ["O", 0.9467, 0.8391, 0.9125], ["Al", 0.0277, 0.0434, 0.7793], ["O", 0.4628, 0.5762, 0.8666], ["Zn", 0.4831, 0.1684, 0.7648], ["O", 0.2784, 0.0205, 0.9078], ["Zn", 0.1689, 0.5083, 0.942], ["Al", 0.9628, 0.1465, 0.941], ["O", 0.9397, 0.4271, 0.8697], ["O", 0.1544, 0.1609, 0.7508], ["O", 0.8595, 0.174, 0.6076], ["Al", 0.7574, 0.8475, 0.8208], ["O", 0.5416, 0.1404, 0.852], ["O", 0.1019, 0.1983, 0.8049], ["Zn", 0.2995, 0.283, 0.9386], ["O", 0.9098, 0.2332, 0.7216], ["Al", 0.5835, 0.5043, 0.7915], ["Al", 0.7012, 0.8484, 0.6445], ["O", 0.5161, 0.7368, 0.6515], ["O", 0.6904, 0.8542, 0.6081], ["O", 0.376, 0.4326, 0.6592], ["Al", 0.2557, 0.3767, 0.8003], ["O", 0.4968, 0.5226, 0.6087], ["Al", 0.9928, 0.8436, 0.6256], ["Zn", 0.6706, 0.5193, 0.6232], ["O", 0.7938, 0.4243, 0.7456], ["O", 0.0485, 0.8983, 0.7621], ["Zn", 0.1414, 0.7104, 0.8414], ["O", 0.5051, 0.004, 0.9656], ["O", 0.2033, 0.4768, 0.824], ["O", 0.0606, 0.9868, 0.8682], ["Al", 0.4942, 0.6603, 0.9499], ["Zn", 0.3545, 0.4025, 0.7357], ["Al", 0.7675, 0.2576, 0.7322], ["Zn", 0.6675, 0.5054, 0.7307], ["Al", 0.0492, 0.1946, 0.7252], ["O", 0.8316, 0.6918, 0.964], ["O", 0.8562, 0.8222, 0.6531], ["O", 0.9368, 0.9194, 0.8097], ["Zn", 0.736, 0.044, 0.7789], ["Al", 0.0364, 0.5188, 0.6458], ["O", 0.572, 0.3095, 0.7924], ["Al", 0.8105, 0.8333, 0.9396], ["Al", 0.1659, 0.9952, 0.733], ["O", 0.1075, 0.6888, 0.8027], ["Al", 0.0203, 0.1803, 0.6216], ["O", 0.3564, 0.0767, 0.7372], ["O", 0.6214, 0.6703, 0.8112], ["O", 0.8662, 0.0049, 0.7597], ["O", 0.3346, 0.163, 0.965], ["Zn", 0.5125, 0.2839, 0.833], ["Al", 0.6071, 0.601, 0.8457], ["Zn", 0.6449, 0.471, 0.9375], ["Al", 0.9738, 0.0067, 0.6706], ["O", 0.807, 0.9899, 0.9249], ["O", 0.467, 0.3858, 0.9142], ["O", 0.9696, 0.6824, 0.8656], ["O", 0.7906, 0.6907, 0.7146], ["Zn", 0.3234, 0.7519, 0.9031], ["O", 0.6712, 0.4965, 0.6618], ["Zn", 0.0015, 0.681, 0.9451], ["O", 0.1449, 0.8692, 0.7079], ["Al", 0.2801, 0.5336, 0.8582], ["O", 0.9049, 0.1724, 0.8556], ["O", 0.1456, 0.8474, 0.6081], ["Zn", 0.7766, 0.2828, 0.6266], ["Zn", 0.8014, 0.1759, 0.6814], ["O", 0.1659, 0.3316, 0.6066], ["Al", 0.1602, 0.838, 0.6739], ["O", 0.8385, 0.1731, 0.966], ["O", 0.9997, 0.0094, 0.6075], ["Zn", 0.0277, 0.0899, 0.8401], ["Zn", 0.6366, 0.9896, 0.9376], ["Al", 0.1992, 0.3686, 0.6718], ["O", 0.6518, 0.1777, 0.7042], ["O", 0.666, 0.3453, 0.6073], ["O", 0.6998, 0.9741, 0.8164], ["O", 0.6844, 0.1754, 0.7654], ["O", 0.3452, 0.6673, 0.9673], ["O", 0.2776, 0.6959, 0.8633], ["Al", 0.3851, 0.5679, 0.6346], ["Zn", 0.8556, 0.8622, 0.7329], ["O", 0.3262, 0.9123, 0.6563], ["Zn", 0.8402, 0.6519, 0.6787], ["O", 0.5068, 0.0124, 0.6094], ["O", 0.4843, 0.9383, 0.9099], ["O", 0.112, 0.1584, 0.9205], ["O", 0.1753, 0.3807, 0.8774], ["Al", 0.9662, 0.5633, 0.8938], ["O", 0.9568, 0.2946, 0.9201], ["O", 0.1194, 0.9664, 0.6541], ["O", 0.3372, 0.6641, 0.6085], ["O", 0.9944, 0.4985, 0.6094], ["O", 0.4948, 0.5088, 0.9667], ["O", 0.1678, 0.8383, 0.9651], ["O", 0.7596, 0.777, 0.856], ["O", 0.6374, 0.6787, 0.9228], ["O", 0.3676, 0.5953, 0.92], ["O", 0.9665, 0.9944, 0.9646], ["Al", 0.1139, 0.0158, 0.9043], ["O", 0.8444, 0.3524, 0.812], ["O", 0.5282, 0.5057, 0.7578], ["O", 0.4928, 0.3661, 0.7097], ["O", 0.7821, 0.559, 0.793], ["O", 0.0708, 0.1945, 0.6571], ["O", 0.8323, 0.5104, 0.9194], ["O", 0.6731, 0.3427, 0.9646], ["O", 0.0068, 0.0272, 0.7073], ["Al", 0.4833, 0.5467, 0.9024], ["Zn", 0.7015, 0.1157, 0.8421], ["Zn", 0.9978, 0.3338, 0.8274], ["Al", 0.3175, 0.0614, 0.6395], ["Al", 0.9932, 0.3033, 0.8841], ["Zn", 0.4628, 0.1522, 0.7021], ["O", 0.0227, 0.6684, 0.6606], ["O", 0.8477, 0.686, 0.6069], ["Al", 0.495, 0.3798, 0.673], ["Zn", 0.1794, 0.5805, 0.786], ["O", 0.1213, 0.6392, 0.9155], ["O", 0.3266, 0.1565, 0.6091], ["Zn", 0.3407, 0.9972, 0.9451], ["Zn", 0.8305, 0.4809, 0.8407], ["Zn", 0.4298, 0.8461, 0.6337], ["O", 0.4218, 0.195, 0.6645], ["O", 0.6498, 0.8182, 0.9663], ["O", 0.8933, 0.3511, 0.6586], ["O", 0.6521, 0.4679, 0.8506], ["Al", 0.7595, 0.3814, 0.7823], ["O", 0.1971, 0.515, 0.6542], ["Al", 0.9145, 0.81, 0.8751], ["O", 0.4187, 0.3997, 0.8143], ["O", 0.0064, 0.5085, 0.9662], ["Zn", 0.8381, 0.3491, 0.9439]]}, "structure_after_r2scan": {"lattice_angstrom": [[9.228, 5.328, 0.0], [-9.228, 5.328, 0.0], [0.0, 0.0, 47.772]], "sites_fractional": [["Si", 0.0019, 0.5015, 0.5752], ["Si", 0.1638, 0.8352, 0.5742], ["Si", 0.9997, 0.0008, 0.5718], ["Si", 0.1683, 0.3343, 0.5727], ["Si", 0.3328, 0.6649, 0.5742], ["Si", 0.3331, 0.1643, 0.5751], ["Si", 0.4976, 0.5025, 0.5735], ["Si", 0.6686, 0.8355, 0.574], ["Si", 0.4972, 1.0, 0.5751], ["Si", 0.6649, 0.3346, 0.5728], ["Si", 0.8359, 0.6697, 0.5721], ["Si", 0.8369, 0.1672, 0.5727], ["C", 0.1669, 0.6682, 0.5619], ["C", 0.3329, 0.9994, 0.5608], ["C", 0.1682, 0.1668, 0.5604], ["C", 0.3327, 0.5008, 0.5601], ["C", 0.4997, 0.8342, 0.5617], ["C", 0.4979, 0.3343, 0.5611], ["C", 0.6666, 0.6674, 0.5606], ["C", 0.8336, 0.0008, 0.5597], ["C", 0.6668, 0.1662, 0.5617], ["C", 0.835, 0.5008, 0.5608], ["C", 0.9999, 0.8354, 0.5594], ["C", 0.0013, 0.336, 0.5603], ["Si", 0.1667, 0.6668, 0.5216], ["Si", 0.3332, 0.9996, 0.5213], ["Si", 0.1673, 0.1665, 0.5209], ["Si", 0.3332, 0.5001, 0.5208], ["Si", 0.4995, 0.8336, 0.5216], ["Si", 0.4992, 0.3334, 0.5213], ["Si", 0.6664, 0.6666, 0.521], ["Si", 0.8333, 0.0, 0.5206], ["Si", 0.6664, 0.1661, 0.5213], ["Si", 0.834, 0.5, 0.5211], ["Si", 0.0001, 0.8339, 0.5204], ["Si", 0.0003, 0.3342, 0.521], ["C", 0.1667, 0.5, 0.5079], ["C", 0.3333, 0.8333, 0.5079], ["C", 0.1667, 1.0, 0.5079], ["C", 0.3333, 0.3333, 0.5079], ["C", 0.5, 0.6667, 0.5079], ["C", 0.5, 0.1667, 0.5079], ["C", 0.6667, 0.5, 0.5079], ["C", 0.8333, 0.8333, 0.5079], ["C", 0.6667, 1.0, 0.5079], ["C", 0.8333, 0.3333, 0.5079], ["C", 0.0, 0.6667, 0.5079], ["C", 0.0, 0.1667, 0.5079], ["Si", 0.1667, 0.5, 0.4682], ["Si", 0.3333, 0.8333, 0.4682], ["Si", 0.1667, 1.0, 0.4682], ["Si", 0.3333, 0.3333, 0.4682], ["Si", 0.5, 0.6667, 0.4682], ["Si", 0.5, 0.1667, 0.4682], ["Si", 0.6667, 0.5, 0.4682], ["Si", 0.8333, 0.8333, 0.4682], ["Si", 0.6667, 1.0, 0.4682], ["Si", 0.8333, 0.3333, 0.4682], ["Si", 0.0, 0.6667, 0.4682], ["Si", 0.0, 0.1667, 0.4682], ["C", 0.1667, 0.6667, 0.455], ["C", 0.3333, 0.0, 0.455], ["C", 0.1667, 0.1667, 0.455], ["C", 0.3333, 0.5, 0.455], ["C", 0.5, 0.8333, 0.455], ["C", 0.5, 0.3333, 0.455], ["C", 0.6667, 0.6667, 0.455], ["C", 0.8333, 0.0, 0.455], ["C", 0.6667, 0.1667, 0.455], ["C", 0.8333, 0.5, 0.455], ["C", 0.0, 0.8333, 0.455], ["C", 0.0, 0.3333, 0.455], ["Si", 0.1667, 0.6667, 0.4155], ["Si", 0.3333, 0.0, 0.4155], ["Si", 0.1667, 0.1667, 0.4155], ["Si", 0.3333, 0.5, 0.4155], ["Si", 0.5, 0.8333, 0.4155], ["Si", 0.5, 0.3333, 0.4155], ["Si", 0.6667, 0.6667, 0.4155], ["Si", 0.8333, 0.0, 0.4155], ["Si", 0.6667, 0.1667, 0.4155], ["Si", 0.8333, 0.5, 0.4155], ["Si", 0.0, 0.8333, 0.4155], ["Si", 0.0, 0.3333, 0.4155], ["C", 1.0, 0.5, 0.4025], ["C", 0.1667, 0.8333, 0.4025], ["C", 0.0, 0.0, 0.4025], ["C", 0.1667, 0.3333, 0.4025], ["C", 0.3333, 0.6667, 0.4025], ["C", 0.3333, 0.1667, 0.4025], ["C", 0.5, 0.5, 0.4025], ["C", 0.6667, 0.8333, 0.4025], ["C", 0.5, 1.0, 0.4025], ["C", 0.6667, 0.3333, 0.4025], ["C", 0.8333, 0.6667, 0.4025], ["C", 0.8333, 0.1667, 0.4025], ["Si", 1.0, 0.5, 0.3628], ["Si", 0.1667, 0.8333, 0.3628], ["Si", 0.0, 0.0, 0.3628], ["Si", 0.1667, 0.3333, 0.3628], ["Si", 0.3333, 0.6667, 0.3628], ["Si", 0.3333, 0.1667, 0.3628], ["Si", 0.5, 0.5, 0.3628], ["Si", 0.6667, 0.8333, 0.3628], ["Si", 0.5, 1.0, 0.3628], ["Si", 0.6667, 0.3333, 0.3628], ["Si", 0.8333, 0.6667, 0.3628], ["Si", 0.8333, 0.1667, 0.3628], ["C", 0.1667, 0.6667, 0.3496], ["C", 0.3333, 0.0, 0.3496], ["C", 0.1667, 0.1667, 0.3496], ["C", 0.3333, 0.5, 0.3496], ["C", 0.5, 0.8333, 0.3496], ["C", 0.5, 0.3333, 0.3496], ["C", 0.6667, 0.6667, 0.3496], ["C", 0.8333, 0.0, 0.3496], ["C", 0.6667, 0.1667, 0.3496], ["C", 0.8333, 0.5, 0.3496], ["C", 0.0, 0.8333, 0.3496], ["C", 0.0, 0.3333, 0.3496], ["H", 0.1667, 0.6667, 0.3272], ["H", 0.3333, 0.0, 0.3272], ["H", 0.1667, 0.1667, 0.3272], ["H", 0.3333, 0.5, 0.3272], ["H", 0.5, 0.8333, 0.3272], ["H", 0.5, 0.3333, 0.3272], ["H", 0.6667, 0.6667, 0.3272], ["H", 0.8333, 0.0, 0.3272], ["H", 0.6667, 0.1667, 0.3272], ["H", 0.8333, 0.5, 0.3272], ["H", 0.0, 0.8333, 0.3272], ["H", 0.0, 0.3333, 0.3272], ["Si", 0.0011, 0.4997, 0.0007], ["Si", 0.1667, 0.8325, 0.9995], ["Si", 0.9953, 0.9962, 0.9992], ["Si", 0.1648, 0.3303, 0.9992], ["Si", 0.3341, 0.6656, 0.0011], ["Si", 0.3325, 0.1636, 0.9993], ["Si", 0.4978, 0.4965, 0.0012], ["Si", 0.6637, 0.8301, 0.0013], ["Si", 0.5021, 0.9996, 0.9997], ["Si", 0.667, 0.3326, 0.9992], ["Si", 0.8324, 0.6689, 0.9992], ["Si", 0.8327, 0.1647, 0.0005], ["C", 0.1673, 0.6665, 0.0131], ["C", 0.334, 0.9984, 0.0126], ["C", 0.1645, 0.1637, 0.012], ["C", 0.3306, 0.4964, 0.0135], ["C", 0.4998, 0.833, 0.0136], ["C", 0.4996, 0.3308, 0.0127], ["C", 0.6659, 0.6647, 0.0135], ["C", 0.8308, 0.9974, 0.0133], ["C", 0.6673, 0.1668, 0.0129], ["C", 0.8334, 0.5014, 0.0123], ["C", 0.9997, 0.8327, 0.0126], ["C", 0.9999, 0.332, 0.0131], ["Si", 0.1668, 0.6668, 0.0527], ["Si", 0.3334, 0.9996, 0.0523], ["Si", 0.1661, 0.166, 0.0521], ["Si", 0.3322, 0.4987, 0.0528], ["Si", 0.5, 0.8335, 0.0529], ["Si", 0.5, 0.3326, 0.0524], ["Si", 0.6669, 0.6663, 0.0529], ["Si", 0.8328, 0.9994, 0.0528], ["Si", 0.6667, 0.1668, 0.0525], ["Si", 0.8332, 0.5005, 0.0523], ["Si", 0.9999, 0.8333, 0.0523], ["Si", 0.0002, 0.3331, 0.0526], ["C", 0.1667, 0.5, 0.0658], ["C", 0.3333, 0.8333, 0.0658], ["C", 0.1667, 1.0, 0.0658], ["C", 0.3333, 0.3333, 0.0658], ["C", 0.5, 0.6667, 0.0658], ["C", 0.5, 0.1667, 0.0658], ["C", 0.6667, 0.5, 0.0658], ["C", 0.8333, 0.8333, 0.0658], ["C", 0.6667, 1.0, 0.0658], ["C", 0.8333, 0.3333, 0.0658], ["C", 0.0, 0.6667, 0.0658], ["C", 0.0, 0.1667, 0.0658], ["Si", 0.1667, 0.5, 0.1054], ["Si", 0.3333, 0.8333, 0.1054], ["Si", 0.1667, 1.0, 0.1054], ["Si", 0.3333, 0.3333, 0.1054], ["Si", 0.5, 0.6667, 0.1054], ["Si", 0.5, 0.1667, 0.1054], ["Si", 0.6667, 0.5, 0.1054], ["Si", 0.8333, 0.8333, 0.1054], ["Si", 0.6667, 1.0, 0.1054], ["Si", 0.8333, 0.3333, 0.1054], ["Si", 0.0, 0.6667, 0.1054], ["Si", 0.0, 0.1667, 0.1054], ["C", 0.1667, 0.6667, 0.1186], ["C", 0.3333, 0.0, 0.1186], ["C", 0.1667, 0.1667, 0.1186], ["C", 0.3333, 0.5, 0.1186], ["C", 0.5, 0.8333, 0.1186], ["C", 0.5, 0.3333, 0.1186], ["C", 0.6667, 0.6667, 0.1186], ["C", 0.8333, 0.0, 0.1186], ["C", 0.6667, 0.1667, 0.1186], ["C", 0.8333, 0.5, 0.1186], ["C", 0.0, 0.8333, 0.1186], ["C", 0.0, 0.3333, 0.1186], ["Si", 0.1667, 0.6667, 0.1581], ["Si", 0.3333, 0.0, 0.1581], ["Si", 0.1667, 0.1667, 0.1581], ["Si", 0.3333, 0.5, 0.1581], ["Si", 0.5, 0.8333, 0.1581], ["Si", 0.5, 0.3333, 0.1581], ["Si", 0.6667, 0.6667, 0.1581], ["Si", 0.8333, 0.0, 0.1581], ["Si", 0.6667, 0.1667, 0.1581], ["Si", 0.8333, 0.5, 0.1581], ["Si", 0.0, 0.8333, 0.1581], ["Si", 0.0, 0.3333, 0.1581], ["C", 1.0, 0.5, 0.1712], ["C", 0.1667, 0.8333, 0.1712], ["C", 0.0, 0.0, 0.1712], ["C", 0.1667, 0.3333, 0.1712], ["C", 0.3333, 0.6667, 0.1712], ["C", 0.3333, 0.1667, 0.1712], ["C", 0.5, 0.5, 0.1712], ["C", 0.6667, 0.8333, 0.1712], ["C", 0.5, 1.0, 0.1712], ["C", 0.6667, 0.3333, 0.1712], ["C", 0.8333, 0.6667, 0.1712], ["C", 0.8333, 0.1667, 0.1712], ["Si", 1.0, 0.5, 0.2108], ["Si", 0.1667, 0.8333, 0.2108], ["Si", 0.0, 0.0, 0.2108], ["Si", 0.1667, 0.3333, 0.2108], ["Si", 0.3333, 0.6667, 0.2108], ["Si", 0.3333, 0.1667, 0.2108], ["Si", 0.5, 0.5, 0.2108], ["Si", 0.6667, 0.8333, 0.2108], ["Si", 0.5, 1.0, 0.2108], ["Si", 0.6667, 0.3333, 0.2108], ["Si", 0.8333, 0.6667, 0.2108], ["Si", 0.8333, 0.1667, 0.2108], ["C", 0.1667, 0.6667, 0.224], ["C", 0.3333, 0.0, 0.224], ["C", 0.1667, 0.1667, 0.224], ["C", 0.3333, 0.5, 0.224], ["C", 0.5, 0.8333, 0.224], ["C", 0.5, 0.3333, 0.224], ["C", 0.6667, 0.6667, 0.224], ["C", 0.8333, 0.0, 0.224], ["C", 0.6667, 0.1667, 0.224], ["C", 0.8333, 0.5, 0.224], ["C", 0.0, 0.8333, 0.224], ["C", 0.0, 0.3333, 0.224], ["H", 0.1667, 0.6667, 0.2464], ["H", 0.3333, 0.0, 0.2464], ["H", 0.1667, 0.1667, 0.2464], ["H", 0.3333, 0.5, 0.2464], ["H", 0.5, 0.8333, 0.2464], ["H", 0.5, 0.3333, 0.2464], ["H", 0.6667, 0.6667, 0.2464], ["H", 0.8333, 0.0, 0.2464], ["H", 0.6667, 0.1667, 0.2464], ["H", 0.8333, 0.5, 0.2464], ["H", 0.0, 0.8333, 0.2464], ["H", 0.0, 0.3333, 0.2464], ["Zn", 0.9799, 0.6975, 0.7891], ["O", 0.1563, 0.3224, 0.9641], ["O", 0.2622, 0.4225, 0.7702], ["Zn", 0.4502, 0.0349, 0.8862], ["O", 0.2079, 0.314, 0.7082], ["O", 0.7911, 0.9997, 0.66], ["O", 0.956, 0.825, 0.9134], ["Al", 0.0438, 0.993, 0.7807], ["O", 0.4741, 0.5524, 0.8669], ["Zn", 0.5059, 0.1308, 0.7668], ["O", 0.2882, 0.0099, 0.9083], ["Zn", 0.1728, 0.5008, 0.9432], ["Al", 0.9665, 0.1356, 0.9419], ["O", 0.9557, 0.406, 0.8697], ["O", 0.1587, 0.1061, 0.7488], ["O", 0.8589, 0.1717, 0.6075], ["Al", 0.7722, 0.813, 0.8206], ["O", 0.5499, 0.1069, 0.852], ["O", 0.1225, 0.1516, 0.8041], ["Zn", 0.3025, 0.2754, 0.9386], ["O", 0.9449, 0.2191, 0.7375], ["Al", 0.5954, 0.4684, 0.793], ["Al", 0.6924, 0.8302, 0.6431], ["O", 0.5099, 0.7147, 0.6515], ["O", 0.6788, 0.8456, 0.6074], ["O", 0.3783, 0.4066, 0.6585], ["Al", 0.2659, 0.3331, 0.8013], ["O", 0.4951, 0.5132, 0.6082], ["Al", 0.993, 0.8413, 0.6253], ["Zn", 0.6716, 0.5179, 0.6225], ["O", 0.8018, 0.392, 0.7484], ["O", 0.103, 0.8689, 0.7685], ["Zn", 0.1454, 0.6755, 0.8421], ["O", 0.5072, 0.9986, 0.9653], ["O", 0.2156, 0.4383, 0.824], ["O", 0.0705, 0.9663, 0.8689], ["Al", 0.4971, 0.6522, 0.9501], ["Zn", 0.371, 0.3813, 0.7362], ["Al", 0.7925, 0.2317, 0.7357], ["Zn", 0.6832, 0.4737, 0.7311], ["Al", 0.0634, 0.1655, 0.7263], ["O", 0.8328, 0.6838, 0.9641], ["O", 0.8405, 0.8017, 0.6525], ["O", 0.9529, 0.874, 0.8118], ["Zn", 0.7704, 0.02, 0.778], ["Al", 0.0494, 0.5149, 0.6467], ["O", 0.5837, 0.2769, 0.7936], ["Al", 0.8156, 0.8238, 0.94], ["Al", 0.2015, 0.9645, 0.7381], ["O", 0.1144, 0.6342, 0.8035], ["Al", 0.0173, 0.1733, 0.6217], ["O", 0.3907, 0.045, 0.7373], ["O", 0.633, 0.6349, 0.8121], ["O", 0.8719, 0.9338, 0.7635], ["O", 0.3332, 0.1564, 0.9653], ["Zn", 0.5186, 0.25, 0.8344], ["Al", 0.6194, 0.5722, 0.8472], ["Zn", 0.6529, 0.4662, 0.9386], ["Al", 0.9597, 0.9899, 0.6693], ["O", 0.813, 0.9796, 0.9249], ["O", 0.4746, 0.3731, 0.9152], ["O", 0.9807, 0.6595, 0.866], ["O", 0.8053, 0.6581, 0.7148], ["Zn", 0.3318, 0.7325, 0.9025], ["O", 0.677, 0.4862, 0.6606], ["Zn", 0.005, 0.6743, 0.9443], ["O", 0.1516, 0.8689, 0.7077], ["Al", 0.2935, 0.5076, 0.8582], ["O", 0.9192, 0.1487, 0.8569], ["O", 0.1424, 0.8403, 0.6077], ["Zn", 0.8009, 0.3072, 0.6245], ["Zn", 0.7932, 0.162, 0.6757], ["O", 0.1647, 0.3251, 0.6069], ["Al", 0.163, 0.8431, 0.6729], ["O", 0.838, 0.1634, 0.966], ["O", 0.9962, 0.0034, 0.6074], ["Zn", 0.0333, 0.0621, 0.8398], ["Zn", 0.6407, 0.978, 0.9384], ["Al", 0.2042, 0.3471, 0.6723], ["O", 0.6827, 0.1616, 0.7063], ["O", 0.663, 0.3391, 0.6073], ["O", 0.7277, 0.9495, 0.8164], ["O", 0.6979, 0.1406, 0.7677], ["O", 0.3476, 0.6611, 0.9669], ["O", 0.2901, 0.6693, 0.8624], ["Al", 0.3806, 0.5449, 0.6342], ["Zn", 0.8638, 0.8366, 0.7292], ["O", 0.3283, 0.9039, 0.6553], ["Zn", 0.8478, 0.637, 0.6772], ["O", 0.4863, 0.0016, 0.6101], ["O", 0.4948, 0.9167, 0.9091], ["O", 0.1139, 0.1459, 0.92], ["O", 0.1861, 0.3582, 0.8777], ["Al", 0.9745, 0.5396, 0.8943], ["O", 0.9609, 0.2827, 0.9206], ["O", 0.0978, 0.9479, 0.6556], ["O", 0.3321, 0.6493, 0.6086], ["O", 0.997, 0.494, 0.6099], ["O", 0.496, 0.5019, 0.9669], ["O", 0.1669, 0.8315, 0.9651], ["O", 0.77, 0.7476, 0.8568], ["O", 0.6442, 0.6686, 0.9232], ["O", 0.3733, 0.5796, 0.92], ["O", 0.9693, 0.9879, 0.965], ["Al", 0.1218, 0.0033, 0.9049], ["O", 0.8432, 0.3066, 0.8151], ["O", 0.5459, 0.4713, 0.7586], ["O", 0.5037, 0.3406, 0.7086], ["O", 0.7982, 0.5238, 0.7966], ["O", 0.0632, 0.1828, 0.6573], ["O", 0.8386, 0.497, 0.919], ["O", 0.6756, 0.3362, 0.9648], ["O", 0.9651, 0.0075, 0.7054], ["Al", 0.4924, 0.5337, 0.9032], ["Zn", 0.7147, 0.0877, 0.8412], ["Zn", 0.0109, 0.3247, 0.8321], ["Al", 0.3855, 0.0635, 0.6333], ["Al", 0.0055, 0.2763, 0.8859], ["Zn", 0.4918, 0.1413, 0.7021], ["O", 0.036, 0.6614, 0.6617], ["O", 0.8482, 0.6824, 0.6066], ["Al", 0.5049, 0.3601, 0.6717], ["Zn", 0.1968, 0.5378, 0.7862], ["O", 0.1301, 0.6252, 0.9154], ["O", 0.3346, 0.1528, 0.6089], ["Zn", 0.3417, 0.9915, 0.9464], ["Zn", 0.8353, 0.4528, 0.8412], ["Zn", 0.4182, 0.8186, 0.6344], ["O", 0.4659, 0.1835, 0.6622], ["O", 0.651, 0.8119, 0.9662], ["O", 0.9005, 0.3492, 0.6589], ["O", 0.6581, 0.4351, 0.8521], ["Al", 0.7708, 0.3457, 0.7848], ["O", 0.2032, 0.497, 0.6551], ["Al", 0.9274, 0.7888, 0.8758], ["O", 0.4301, 0.3631, 0.8155], ["O", 0.0075, 0.5026, 0.9661], ["Zn", 0.8409, 0.3385, 0.9448]]}, "definitions": "The barrier for holes is the channel's valence edge less the insulator's, and that for electrons is the insulator's conduction edge less the channel's. By our own rule, the glass's valence edge passes over one filled level for every 20 anions, which in oxides usually puts it 0.2 to 0.7 eV under the highest, and with nitrogen can put it further. Its conduction edge passes over up to as many empty levels that are spread over fewer than ten atoms.", "run_times": ["r²SCAN and HSE06 on the channel's crystal (8 atoms): 8 s on 16 vCPUs (Intel Xeon).", "melt, quench and vibrations of the glass with PET-MAD, 6 runs (135 atoms): 1,698 to 4,208 s each on 4 vCPUs (AMD EPYC, Intel Xeon).", "r²SCAN relaxation of the glass in the DFT code, 6 runs (135 atoms): 118 to 865 s each on 16 vCPUs (AMD EPYC, Intel Xeon).", "levels of the glass in the DFT code, once with HSE06 and twice with dielectric-dependent PBE0, 6 runs (135 atoms): 339 to 530 s each on 16 vCPUs (AMD EPYC).", "melt and quench of the insulator on the channel with PET-MAD, 10 runs (306 atoms): 753 to 2,577 s each on 16 vCPUs (AMD EPYC, Intel Xeon).", "r²SCAN relaxation of the stack in the DFT code, 10 runs (402 atoms): 156 to 491 s each on 16 vCPUs (AMD EPYC, Intel Xeon)."]}